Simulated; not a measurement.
{"material": "amorphous Hf₉₅Ta₅ oxide", "family": "amorphous high-κ oxides", "design": {"base": "Hf", "second": "Ta", "second_percent": 5, "third": null, "third_percent": 0, "fourth": null, "fourth_percent": 0, "nitrogen": 0}, "nominal_atomic_percent": {"Hf": 31.4, "O": 66.94, "Ta": 1.65}, "method": "One cell of this glass, which learned potentials quenched from the melt and DFT then relaxed. One cell's values scatter about the glass's. Springs kept the hot anions from pairing. So fast a quench leaves more disorder than a real glass has, and the composition may really crystallise or unmix. VASP then calculated the cells in r²SCAN+rVV10 at one k-point, without spin. A cell counts as relaxed if no force is over 0.15 eV/Å. A learned potential proposes how the ions follow a strain or a field, and directions in which it slides are pinned. That can leave one cell's modulus a fifth too high. The moduli are Voigt's averages, an upper bound. Neighbours are counted within 1.32 times the cation's usual distance to its three nearest anions, and their means are over the cations. The mean bond length averages each kind of bond's median. The formation energy is from the elements' crystals and molecules, whose runs had their own cutoff and k-meshes, with no correction. The electrons' responses are plain r²SCAN's. The spectrum is of independent electrons on a finer mesh, with the empty bands raised by HSE06's shift. Tauc's line is fitted where α is 30,000 to 200,000 per cm, and no gap is given where it ends well below the cells' lowest transitions. The index is at 633 nm, from ε∞ in a finite field, with that spectrum's dispersion.", "check_against_measurements": {"summary": "Against measurements on dense films and bulk glasses of oxides and oxynitrides, this method's mean error, and its root-mean-square error in a change, were: density 1% low and 5% (45 cases); Young's modulus 18% low and 21% (29 cases); index 1% high and 3% (34 cases); dielectric constant κ 3% low and 37% (76 cases); Tauc gap 13% low and 23% (31 cases, and 1 with no value). Over amorphous materials of all sorts, they were 1% high and 2% for 50 bond lengths, and 1% high and 13% for 53 coordination numbers. No formation energy or thermal conductivity was compared.", "properties": {"density": {"bar": "met", "least_change_taken_as_resolved": "12%"}, "Young's modulus": {"bar": "missed, with an error in a change of 21% (23% among films), against a bar of 11% and 64% for predicting no change", "least_change_taken_as_resolved": "26%"}, "refractive index": {"bar": "missed, with an error in a change of 4.1% among films, against a bar of 3.5% and 19% for predicting no change", "least_change_taken_as_resolved": "7%"}, "dielectric constant κ": {"bar": "missed, with an error in a change of 37% (45% among films), against a bar of 15% and 90% for predicting no change", "least_change_taken_as_resolved": "57%"}, "Tauc gap": {"bar": "missed, with an error in a change of 23%, against a bar of 9% and 39% for predicting no change", "least_change_taken_as_resolved": "26%"}, "mean bond length": {"bar": "missed, with an error in a change of 2.7% among films, against a bar of 2% and 22% for predicting no change", "least_change_taken_as_resolved": "4%"}, "mean coordination number": {"bar": "missed, with an error in a change of 13% (15% among films), against a bar of 10% and 69% for predicting no change", "least_change_taken_as_resolved": "17%"}}}, "atoms_in_the_cell": {"Hf": 31, "O": 67, "Ta": 2}, "density_g_per_cm3": 9.256, "youngs_modulus_gpa": 125.637, "mean_coordination": 6.364, "mean_bond_length_angstrom": 2.089, "formation_energy_ev_per_atom": -3.662, "static_dielectric_constant": 20.763, "refractive_index": 2.094, "tauc_gap_ev": 5.281, "bulk_modulus_gpa": 97.985, "shear_modulus_gpa": 48.837, "electronic_dielectric_constant": 4.253, "hse06_gap_between_levels_at_gamma_ev": 5.106, "failures": [], "structure_from_the_learned_potential": {"cubic_cell_side_angstrom": 10.789, "positions_angstrom": {"Hf": [[3.989, 10.358, 8.503], [1.534, 0.184, 1.132], [0.633, 8.77, 6.495], [6.878, 6.614, 3.12], [3.651, 3.491, 1.062], [9.37, 2.537, 9.574], [8.579, 5.408, 0.422], [2.352, 4.903, 3.533], [9.043, 0.138, 2.969], [4.107, 8.991, 2.84], [7.656, 10.221, 8.721], [1.04, 8.313, 3.4], [4.028, 6.916, 5.505], [6.494, 5.963, 8.394], [2.738, 6.669, 8.417], [9.684, 3.499, 4.283], [7.177, 3.186, 2.061], [0.634, 10.762, 9.074], [4.654, 1.818, 4.265], [6.135, 2.387, 9.679], [10.176, 7.135, 8.916], [6.496, 9.851, 5.53], [9.105, 1.517, 6.67], [0.376, 3.001, 1.323], [9.336, 8.589, 0.797], [0.931, 4.183, 6.885], [4.001, 3.265, 7.779], [6.592, 4.253, 5.557], [1.897, 6.276, 0.727], [9.06, 6.621, 5.533], [6.257, 0.138, 1.413]], "O": [[7.667, 3.407, 10.593], [3.683, 3.344, 3.202], [2.755, 1.227, 4.54], [6.413, 2.927, 3.865], [7.313, 10.388, 3.83], [2.616, 5.256, 5.452], [4.852, 0.177, 2.936], [5.564, 2.231, 1.086], [3.696, 6.144, 10.235], [10.066, 4.083, 10.745], [1.365, 7.046, 9.767], [8.091, 10.536, 6.703], [4.351, 3.41, 9.933], [1.097, 9.968, 4.952], [0.475, 8.882, 8.497], [0.159, 9.808, 0.124], [8.277, 3.2, 5.906], [10.153, 6.77, 0.187], [1.01, 6.426, 2.558], [2.43, 10.543, 7.286], [0.003, 0.223, 6.984], [5.882, 9.639, 7.801], [6.539, 0.411, 10.147], [0.325, 2.472, 5.598], [5.02, 8.6, 4.777], [7.772, 7.765, 4.546], [7.696, 1.939, 8.308], [10.176, 9.198, 2.615], [9.485, 7.874, 7.055], [8.642, 8.684, 9.606], [7.851, 9.72, 1.37], [10.783, 1.096, 2.149], [2.61, 4.678, 8.095], [2.502, 0.036, 9.98], [8.359, 7.013, 1.773], [9.421, 0.492, 9.063], [10.407, 4.964, 5.464], [9.198, 3.623, 2.266], [8.091, 5.104, 4.176], [5.449, 7.598, 2.084], [6.006, 4.066, 8.132], [8.434, 5.846, 9.232], [5.347, 0.579, 5.659], [6.235, 7.045, 10.104], [4.823, 3.253, 5.92], [10.242, 3.074, 7.904], [6.799, 5.086, 1.607], [4.714, 1.446, 8.397], [7.96, 1.351, 1.769], [0.775, 3.713, 3.243], [0.313, 1.721, 10.394], [1.783, 4.249, 0.51], [2.918, 7.589, 3.912], [3.856, 8.46, 9.253], [2.454, 7.803, 6.707], [9.239, 1.381, 4.521], [5.485, 5.781, 4.575], [2.243, 9.855, 2.589], [4.732, 6.498, 7.411], [3.457, 5.385, 1.908], [2.27, 2.388, 7.109], [2.377, 1.976, 1.33], [7.454, 5.877, 6.654], [0.5, 5.984, 7.7], [0.051, 7.572, 4.948], [3.012, 7.916, 1.238], [4.865, 9.608, 0.731]], "Ta": [[1.57, 0.972, 5.885], [4.651, 7.724, 0.092]]}}, "structure_relaxed_by_dft": {"cubic_cell_side_angstrom": 10.772, "positions_angstrom": {"Hf": [[3.991, 10.334, 8.505], [1.545, 0.18, 1.134], [0.626, 8.759, 6.492], [6.865, 6.593, 3.131], [3.649, 3.51, 1.053], [9.359, 2.532, 9.554], [8.571, 5.386, 0.442], [2.342, 4.914, 3.522], [9.032, 0.146, 2.941], [4.1, 8.978, 2.844], [7.654, 10.204, 8.697], [1.038, 8.301, 3.405], [4.023, 6.913, 5.503], [6.499, 5.93, 8.391], [2.759, 6.666, 8.405], [9.661, 3.503, 4.261], [7.15, 3.174, 2.045], [0.64, 10.745, 9.065], [4.644, 1.823, 4.262], [6.128, 2.375, 9.648], [10.16, 7.119, 8.905], [6.495, 9.834, 5.524], [9.108, 1.525, 6.643], [0.385, 2.997, 1.313], [9.32, 8.566, 0.803], [0.935, 4.189, 6.857], [3.984, 3.264, 7.77], [6.574, 4.239, 5.57], [1.854, 6.281, 0.718], [9.046, 6.612, 5.531], [6.24, 0.142, 1.405]], "O": [[7.647, 3.415, 10.574], [3.687, 3.359, 3.182], [2.744, 1.241, 4.514], [6.411, 2.922, 3.864], [7.298, 10.401, 3.82], [2.591, 5.235, 5.456], [4.842, 0.184, 2.93], [5.55, 2.221, 1.071], [3.668, 6.12, 10.225], [10.065, 4.07, 10.711], [1.365, 7.056, 9.729], [8.087, 10.532, 6.686], [4.365, 3.433, 9.901], [1.099, 9.948, 4.94], [0.468, 8.873, 8.483], [0.168, 9.788, 0.133], [8.266, 3.206, 5.905], [10.161, 6.744, 0.206], [0.985, 6.416, 2.56], [2.438, 10.523, 7.278], [0.01, 0.219, 6.968], [5.89, 9.603, 7.774], [6.506, 0.388, 10.115], [0.308, 2.465, 5.59], [4.997, 8.593, 4.778], [7.745, 7.765, 4.551], [7.69, 1.925, 8.304], [10.165, 9.182, 2.61], [9.456, 7.869, 7.054], [8.629, 8.663, 9.6], [7.848, 9.713, 1.377], [10.771, 1.097, 2.142], [2.593, 4.674, 8.086], [2.514, 0.03, 9.972], [8.343, 7.0, 1.779], [9.411, 0.482, 9.051], [10.387, 4.96, 5.442], [9.172, 3.651, 2.243], [8.078, 5.107, 4.18], [5.428, 7.571, 2.094], [6.015, 4.035, 8.073], [8.434, 5.824, 9.224], [5.323, 0.57, 5.653], [6.225, 6.978, 10.119], [4.797, 3.245, 5.9], [10.229, 3.066, 7.886], [6.778, 5.077, 1.618], [4.696, 1.444, 8.384], [7.956, 1.354, 1.728], [0.775, 3.705, 3.236], [0.318, 1.708, 10.377], [1.78, 4.253, 0.513], [2.914, 7.54, 3.894], [3.878, 8.435, 9.251], [2.458, 7.795, 6.697], [9.217, 1.397, 4.494], [5.473, 5.769, 4.579], [2.248, 9.838, 2.602], [4.732, 6.469, 7.404], [3.444, 5.4, 1.89], [2.263, 2.384, 7.098], [2.38, 1.98, 1.313], [7.442, 5.878, 6.649], [0.478, 5.977, 7.667], [0.041, 7.566, 4.947], [2.981, 7.906, 1.234], [4.858, 9.574, 0.75]], "Ta": [[1.573, 0.974, 5.877], [4.642, 7.674, 0.123]]}}, "run_times": ["melt and quench on the learned potential PET-MAD-S 1.6 (with VASP's single points, to correct its pressure), 5 runs (100 atoms): 3,128 to 9,384 s each on 4 vCPUs (AMD EPYC, Intel Xeon).", "r²SCAN+rVV10 relaxation in VASP, 6 runs (99 to 100 atoms): 277 to 824 s each on 16 vCPUs (AMD EPYC, Intel Xeon).", "r²SCAN response to a field in VASP, 4 runs (99 to 100 atoms): 879 to 1,880 s each on 16 vCPUs (AMD EPYC, Intel Xeon).", "r²SCAN+rVV10 force constants in VASP, 4 runs (99 to 100 atoms): 550 to 951 s each on 16 vCPUs (AMD EPYC).", "r²SCAN+rVV10 elastic constants in VASP, 6 runs (99 to 100 atoms): 887 to 1,544 s each on 16 vCPUs (AMD EPYC, Intel Xeon).", "HSE06 levels in VASP, 4 runs (99 to 100 atoms): 216 to 419 s each on 16 vCPUs (AMD EPYC, Intel Xeon).", "r²SCAN optical spectrum in VASP, 4 runs (99 to 100 atoms): 643 to 817 s each on 16 vCPUs (AMD EPYC, Intel Xeon).", "melt and quench on the learned potential PET-MAD-S 1.6 (99 atoms): 3,423 s on 4 vCPUs (Intel Xeon)."]}